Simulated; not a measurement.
{"formula": "Tl3Re2OBr10", "space_group": "I4/mmm", "property": "a calculation that gave no result", "of": {"calculation": "a fit to the energies of spin orders", "settings": {"transition": "Néel"}}, "method": {"name": "a fit to the energies of spin orders, for the crystal as relaxed in r²SCAN+rVV10", "program": "The DFT code for the ground state"}, "notes": ["The remaining notes are on the crystal's structure and ground state.", "Without a U, the gap in r²SCAN+rVV10 of a compound with moments on an open d shell can be several times too narrow.", "The magnetic orders were compared without spin–orbit coupling, which is strong on Re, and can change which is lowest.", "r²SCAN+rVV10 can choose the wrong magnetic order, or give one to a crystal that really has none."], "caution": "The crystal's structure or ground state is in some doubt; see the notes after the results.", "structure": {"cell": {"a": 7.331, "c": 17.737}, "sites": [["Tl", "2a", 0, 0, 0], ["Tl", "4d", 0, 0.5, 0.25], ["Re", "4e", 0, 0, 0.3963], ["O", "2b", 0, 0, 0.5], ["Br", "4e", 0, 0, 0.253], ["Br", "16m", 0.2412, 0.2412, 0.3886]], "relaxed_in": "r²SCAN+rVV10", "starting_structure": "a calculated one, made by putting other elements into a structure from the Materials Project or the Crystallography Open Database and relaxing it with the learned potential PET-OMat"}, "ground_state": {"method": "r²SCAN+rVV10", "program": "dft", "energy_above_hull_meV_per_atom": 49, "magnetic_order": "antiferromagnetic"}, "notes_on_the_results": {"notes": ["Like atoms have unlike moments in this crystal, so its orders don't differ by their spins' directions alone.", "The remaining notes are on the crystal's structure and ground state.", "A distortion to a lower symmetry shifts atoms by up to 0.05 Å, which is averaged out in the structure that is given.", "The ground state's band edges weren't searched for again with spin–orbit coupling, so its gap with that may be too wide."]}}